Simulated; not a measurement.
{"formula": "FeInVF6", "space_group": "C2", "property": "orbital make-up of the electronic states", "method": {"name": "r²SCAN+U (U = 2.5 eV on Fe and 1 eV on V), with Löwdin's projections of the states", "program": "our DFT code", "known_error": "In our tests on eleven compounds of Cr to Ni, VASP's U, which acts on other orbitals than our DFT code's, gave the d states 1 to 9 points more of the valence edge, in one made the lowest empty state another band's, and moved the d states' centre up by up to 0.4 eV and the anion's p down by up to 0.6 in the five where those were compared, while another choice of orbitals often changes a share by 10 to 60% of itself."}, "notes": ["Our DFT code projects the states on free atoms' orbitals, made orthogonal by Löwdin's method, and our own script averages over energy, so counts and shares are approximate.", "A shell's centre is the mean energy of the middle 80% of its filled states, over all its element's atoms, and its marks are the means around their 10% and 90% points. Its count includes its share of the bonds, so a formally empty shell has one too.", "What a shell has below the lowest energy that is counted, as in the 2s bands of N, O and F, is left out, so its count can be short.", "Energies are from the valence-band top, and states are counted down to −12 eV, or −17 for In 5s. A shell may have gaps between its marks, so its centre is a mean and needn't be a level. Weight in a distant band can pull a mark far out, and the centre too.", "The U lowers the filled states of the shell that it acts on and raises the empty ones, so these figures depend on its size.", "The shares of the highest filled and the lowest empty state are means over any states that are degenerate with them. Those within 0.3 eV can differ, since a flatter band nearby can outweigh that state.", "The rest of the states lies in shells that aren't named, such as most elements' outer s, or in no orbital, as between the atoms. Most metals' empty p shells aren't projected on, so their neighbours' counts and shares take in part of that weight.", "These states are calculated without spin–orbit coupling, which would split In 5p.", "The remaining notes are on the crystal's structure and ground state.", "In our tests on five chlorides and bromides, the gap in r²SCAN with a U was up to 1.5 eV too narrow. We have tested no fluoride, whose gap may be several eV too narrow.", "r²SCAN+U can choose the wrong magnetic order, or give one to a crystal that really has none."], "caution": "The crystal's structure or ground state is in some doubt; see the notes after the results.", "values": {"filled_shells": {"Fe 3d": {"electrons_per_atom": 6.1, "centre_eV": -3.29, "lower_mark_eV": -6.5, "upper_mark_eV": -0.3}, "In 5s": {"electrons_per_atom": 1.9, "centre_eV": -1.61, "lower_mark_eV": -5.7, "upper_mark_eV": -0.9}, "In 5p": {"electrons_per_atom": 0.3, "centre_eV": -5.35, "lower_mark_eV": -6.6, "upper_mark_eV": -2.9}, "V 3d": {"electrons_per_atom": 2.9, "centre_eV": -2.63, "lower_mark_eV": -6.5, "upper_mark_eV": -0.4}, "F 2p": {"electrons_per_atom": 5.6, "centre_eV": -5.23, "lower_mark_eV": -6.5, "upper_mark_eV": -3.8}}, "shares_within_0.3_eV_of_the_valence_band_top_percent": {"Fe 3d": 84, "F 2p": 7, "V 3d": 6, "In 5s": 1, "the rest": 1}, "shares_within_0.3_eV_of_the_conduction_band_bottom_percent": {"V 3d": 87, "F 2p": 11, "In 5p": 1, "the rest": 1}, "shares_of_the_highest_filled_state_percent": {"Fe 3d": 86, "F 2p": 8, "In 5s": 3, "V 3d": 2, "the rest": 1}, "shares_of_the_lowest_empty_state_percent": {"V 3d": 87, "F 2p": 10, "In 5p": 2, "the rest": 1}}, "structure": {"cell": {"a": 5.362, "b": 9.539, "c": 5.838, "beta": 90.71}, "sites": [["Fe", "2a", 0, 0, 0], ["In", "2b", 0, 0.3372, 0.5], ["V", "2a", 0, 0.6722, 0], ["F", "4c", 0.1288, 0.825, 0.8159], ["F", "4c", 0.1807, 0.5278, 0.8192], ["F", "4c", 0.2087, 0.1491, 0.8087]], "relaxed_in": "r²SCAN+U (U = 2.5 eV on Fe and 1 eV on V)", "starting_structure": "a calculated one from the Alexandria database"}, "ground_state": {"method": "r²SCAN+U", "program": "our DFT code", "energy_above_hull_meV_per_atom": 59, "magnetic_order": "antiferromagnetic"}, "notes_on_the_results": {"notes": ["The remaining notes are on the crystal's structure and ground state.", "The electrons with a U may settle in several states, and this is the lowest that a search found in this cell."]}, "run_times": {"this_property": ["Our DFT code, r²SCAN+U single point with density of states (18 atoms, 80 k-points, 768-point k-mesh for the density of states, spin-polarised): 88 s on 16 vCPUs (AMD EPYC)."]}}